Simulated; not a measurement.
{"formula": "K2Ca(CO3)2", "space_group": "R-3m", "property": "relaxed structure and ground state", "method": {"name": "HSEsol", "program": "dft", "in_general": "The crystal is relaxed with density functional theory in a plane-wave PAW code, using HSEsol, a hybrid of PBEsol with a quarter of exact exchange at short range, with spin. DFT starts from a learned potential's guess (PET-MAD or PET-OMat) where that lies near the starting structure, and from the starting structure too where the guess goes far. A few collinear magnetic orders are tried wherever a moment survives, and the relaxation keeps the starting symmetry unless such an order lowers it. All this is at 0 K, for perfectly ordered crystals, without zero-point energy, spin–orbit coupling, a Hubbard U or long-range dispersion forces. Here r²SCAN relaxes each crystal first and searches its magnetic orders. HSEsol then relaxes it again on a coarser k-mesh, and its energy is corrected to the usual mesh by the change that r²SCAN shows between the two. In HSE06, where we tested it, that leaves an error of about 2 meV per atom in an insulator, and up to 20 in a metal. Where both functionals give a crystal no moments and a gap of over 0.15 eV, and r²SCAN shows that the coarser mesh displaces its structure, that is corrected in the same way.", "caveats": ["HSEsol keeps HSE06's screening length, which HSE06's authors chose partly by its agreement with 13 solids' measured band gaps, and this crystal may have been among them."]}, "structure": {"cell": {"a": 5.33, "c": 18.038}, "sites": [["K", "6c", 0, 0, 0.2083], ["Ca", "3a", 0, 0, 0], ["C", "6c", 0, 0, 0.4124], ["O", "18h", 0.1385, 0.8615, 0.5872]], "relaxed_in": "HSEsol", "starting_structure": "a measured one from the Crystallography Open Database", "before_relaxation": {"space_group": "R-3m", "cell": {"a": 5.382, "c": 18.156}, "sites": [["K", "6c", 0, 0, 0.2093], ["Ca", "3a", 0, 0, 0], ["C", "6c", 0, 0, 0.4117], ["O", "18h", 0.1378, 0.8622, 0.5875]]}}, "values": {"volume_Å3_per_atom": 13.45, "density_g_per_cm3": 2.67, "formation_energy_eV_per_atom": -2.144, "band_gap_eV": 6.22, "least_direct_gap_eV": 6.22, "magnetic_order": "none"}, "measured": ["Measured at an unlisted temperature: a = 5.382 Å and c = 18.156 Å (Effenberger and Langhof, Acta Crystallographica C, 1984; COD 9016684). The relaxed volume is 2.6% smaller. In the measured cell, the relaxed fractional coordinates put every atom within 0.02 Å of its measured place."], "notes_on_the_results": {"notes": ["Relaxed K₂Ca(CO₃)₂: space group R-3m, 11 atoms in the primitive cell, 13.45 Å³ per atom, 2.67 g/cm³", "Neighbours: K has 9 O (6 at 2.80 and 3 at 2.94 Å), 4 C (3 at 3.19 and 1 at 3.68 Å) and 3 K at 3.42 Å [3 more C at 3.86 Å]. Ca has 6 O at 2.30 Å [CaO₆ octahedron, angles 85 to 95°]. C has 3 O at 1.28 Å and 4 K (3 at 3.19 and 1 at 3.68 Å). O has 1 C at 1.28 Å, 1 Ca at 2.30 Å and 3 K (2 at 2.80 and 1 at 2.94 Å). The shortest K–Ca distance is 3.76 Å.", "Formation energy: −2.144 eV per atom, from bcc K (space group Im-3m), fcc Ca (space group Fm-3m), graphite (space group P6_3/mmc) and O₂ molecules.", "Magnetism: no moments.", "r²SCAN had relaxed the crystal to 13.67 Å³ per atom.", "Band gap (HSEsol): 6.22 eV, direct, at Γ. On this structure r²SCAN's gap is 5.14 eV, and direct."]}, "run_times": {"this_calculation": ["r²SCAN single point, 4 runs (11 atoms): from 3 s (25 k-points) to 10 s (108 k-points, spin-polarised) on 4 vCPUs (AMD EPYC), summing to 25 s.", "r²SCAN relaxation (11 atoms, 108 k-points, 6 steps): 10 s on 4 vCPUs (AMD EPYC).", "HSEsol relaxation (11 atoms, 25 k-points, 6 steps): 33 s on 16 vCPUs (AMD EPYC).", "r²SCAN single point with band energies, 2 runs (11 atoms, 108 k-points): 3 s (bands at 13 k-points) and 5 s (bands at 60 k-points) on 4 vCPUs (AMD EPYC).", "HSEsol single point with band energies (11 atoms, 36 k-points, bands at 2 k-points): 16 s on 16 vCPUs (AMD EPYC).", "Together these used 16 vCPU-minutes."]}}